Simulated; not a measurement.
{"material": "amorphous Al₀.₈Zn₀.₂O₁.₄ on GaN", "family": "amorphous insulators on GaN and silicon carbide", "design": {"channel": "GaN", "host": "Al", "guest": "Zn", "share": 0.2, "nitrogen": 0}, "what": "one periodic stack of amorphous Al₀.₈Zn₀.₂O₁.₄ and GaN(0001), with two interfaces", "formula": "Al44Ga120Zn11H18N120O86", "method": "Quenched from the melt with the learned potential PET-MAD, and partly relaxed in r²SCAN with the channel's inner planes held. The barriers use this stack's line-up, HSE06 edges for the channel, and dielectric-dependent PBE0 edges for the vibrating glass. The channel is two mirrored halves, whose backs are capped with hydrogen and face each other across a gap.", "check_against_measurements": {"summary": "Barriers for holes were compared with 18 photoemission values from three groups, mostly of simple oxides on GaN. A change of insulator within one group's values was 0.63 eV off, against 1.03 eV for predicting no change, but among the metal oxides alone it was hardly better than predicting no change. Barriers for electrons failed the same check (1.6 eV off, no better than no change), and oxynitrides, the interface's own dipole and the other properties are unchecked.", "properties": {"barrier for holes": {"bar": "missed, with an error in a change of 0.63 eV, where 0.5 was allowed and predicting no change gives 1.03", "least_change_taken_as_resolved": "0.65 eV"}}, "failed": {"barrier for electrons": "an error in a change of 1.63 eV, against a bar of 0.50 and 1.60 for predicting no change"}}, "known_limit": "Against 12 measured cases on GaN and SiC, ten of this method's conduction edges were within about 0.8 eV, as often high as low. MgO's was about 3 eV too low, and that of an oxide of Al and Ti 1.5 eV too high. So a change in the barrier for electrons between insulators was no better than predicting none.", "caveats": ["By our own rule, a cell is partly crystallised if its cations' strongest Bragg peak is over half a perfect crystal's. Glassy ones have 0.15 to 0.4 of it, and some lie between.", "The hybrid's gaps of these glasses can miss those of real films by about 2 eV either way. Silica's is 9.9 eV against a measured 8.9 (Afanas'ev and Stesmans, 2000), and MgO's barriers on GaN are 2.3 eV for holes and 0.1 for electrons, against a measured 1.2 and 2.8 (Supardan and colleagues, 2019)."], "against_photoemission": "This very pair wasn't compared. In the check's Al₂O₃ on GaN, the insulator's conduction edge over the channel's valence edge is 0.13 eV above the median of 3 series of measurements (whose values span 0.8 eV), and the barrier for holes is within 0.1 eV of the median of 2 series of measurements (whose values span 0.8 eV). This design may miss by another amount.", "quench_ps": 14.4, "partly_crystallised": false, "strongest_bragg_peak_of_the_cations": 0.214, "barriers_ev": {"electrons": 1.491, "holes": 1.808}, "r2scan_gap_at_one_k_point_ev": 2.101, "largest_force_left_ev_angstrom": 0.077, "structure_from_learned_potential": {"lattice_angstrom": [[9.567, 5.524, 0.0], [-9.567, 5.524, 0.0], [0.0, 0.0, 46.585]], "sites_fractional": [["Ga", 0.0018, 0.5027, 0.6029], ["Ga", 0.1616, 0.8256, 0.6071], ["Ga", 0.9984, 0.9968, 0.6011], ["Ga", 0.1681, 0.3328, 0.5999], ["Ga", 0.3344, 0.6702, 0.6013], ["Ga", 0.3317, 0.1654, 0.6028], ["Ga", 0.4972, 0.5008, 0.6007], ["Ga", 0.6612, 0.8328, 0.5993], ["Ga", 0.4975, 0.0002, 0.6045], ["Ga", 0.6632, 0.3368, 0.6034], ["Ga", 0.8317, 0.6678, 0.6022], ["Ga", 0.8342, 0.1704, 0.5985], ["N", 0.1664, 0.6677, 0.5891], ["N", 0.3274, 0.9946, 0.5907], ["N", 0.1643, 0.1643, 0.5881], ["N", 0.3317, 0.5019, 0.5878], ["N", 0.4968, 0.8366, 0.5873], ["N", 0.4966, 0.3329, 0.5879], ["N", 0.6657, 0.6677, 0.5876], ["N", 0.8323, 0.0002, 0.5872], ["N", 0.6637, 0.1692, 0.5895], ["N", 0.8337, 0.5001, 0.5893], ["N", 0.0015, 0.831, 0.5892], ["N", 0.0028, 0.338, 0.5875], ["Ga", 0.1666, 0.6676, 0.5471], ["Ga", 0.3318, 0.9981, 0.548], ["Ga", 0.1667, 0.1661, 0.5463], ["Ga", 0.3336, 0.5009, 0.546], ["Ga", 0.4993, 0.8344, 0.546], ["Ga", 0.4994, 0.3328, 0.5465], ["Ga", 0.6669, 0.6666, 0.5461], ["Ga", 0.8336, 0.9997, 0.5458], ["Ga", 0.6648, 0.1667, 0.547], ["Ga", 0.8333, 0.4996, 0.5471], ["Ga", 0.0012, 0.8326, 0.5471], ["Ga", 0.0008, 0.3348, 0.5459], ["N", 0.0, 0.5, 0.5328], ["N", 0.1667, 0.8333, 0.5328], ["N", 0.0, 0.0, 0.5328], ["N", 0.1667, 0.3333, 0.5328], ["N", 0.3333, 0.6667, 0.5328], ["N", 0.3333, 0.1667, 0.5328], ["N", 0.5, 0.5, 0.5328], ["N", 0.6667, 0.8333, 0.5328], ["N", 0.5, 0.0, 0.5328], ["N", 0.6667, 0.3333, 0.5328], ["N", 0.8333, 0.6667, 0.5328], ["N", 0.8333, 0.1667, 0.5328], ["Ga", 0.0, 0.5, 0.4908], ["Ga", 0.1667, 0.8333, 0.4908], ["Ga", 0.0, 0.0, 0.4908], ["Ga", 0.1667, 0.3333, 0.4908], ["Ga", 0.3333, 0.6667, 0.4908], ["Ga", 0.3333, 0.1667, 0.4908], ["Ga", 0.5, 0.5, 0.4908], ["Ga", 0.6667, 0.8333, 0.4908], ["Ga", 0.5, 0.0, 0.4908], ["Ga", 0.6667, 0.3333, 0.4908], ["Ga", 0.8333, 0.6667, 0.4908], ["Ga", 0.8333, 0.1667, 0.4908], ["N", 0.1667, 0.6667, 0.477], ["N", 0.3333, 1.0, 0.477], ["N", 0.1667, 0.1667, 0.477], ["N", 0.3333, 0.5, 0.477], ["N", 0.5, 0.8333, 0.477], ["N", 0.5, 0.3333, 0.477], ["N", 0.6667, 0.6667, 0.477], ["N", 0.8333, 1.0, 0.477], ["N", 0.6667, 0.1667, 0.477], ["N", 0.8333, 0.5, 0.477], ["N", 0.0, 0.8333, 0.477], ["N", 1.0, 0.3333, 0.477], ["Ga", 0.1667, 0.6667, 0.435], ["Ga", 0.3333, 1.0, 0.435], ["Ga", 0.1667, 0.1667, 0.435], ["Ga", 0.3333, 0.5, 0.435], ["Ga", 0.5, 0.8333, 0.435], ["Ga", 0.5, 0.3333, 0.435], ["Ga", 0.6667, 0.6667, 0.435], ["Ga", 0.8333, 1.0, 0.435], ["Ga", 0.6667, 0.1667, 0.435], ["Ga", 0.8333, 0.5, 0.435], ["Ga", 0.0, 0.8333, 0.435], ["Ga", 1.0, 0.3333, 0.435], ["N", 0.0, 0.5, 0.4213], ["N", 0.1667, 0.8333, 0.4213], ["N", 0.0, 0.0, 0.4213], ["N", 0.1667, 0.3333, 0.4213], ["N", 0.3333, 0.6667, 0.4213], ["N", 0.3333, 0.1667, 0.4213], ["N", 0.5, 0.5, 0.4213], ["N", 0.6667, 0.8333, 0.4213], ["N", 0.5, 0.0, 0.4213], ["N", 0.6667, 0.3333, 0.4213], ["N", 0.8333, 0.6667, 0.4213], ["N", 0.8333, 0.1667, 0.4213], ["Ga", 0.0, 0.5, 0.3793], ["Ga", 0.1667, 0.8333, 0.3793], ["Ga", 0.0, 0.0, 0.3793], ["Ga", 0.1667, 0.3333, 0.3793], ["Ga", 0.3333, 0.6667, 0.3793], ["Ga", 0.3333, 0.1667, 0.3793], ["Ga", 0.5, 0.5, 0.3793], ["Ga", 0.6667, 0.8333, 0.3793], ["Ga", 0.5, 0.0, 0.3793], ["Ga", 0.6667, 0.3333, 0.3793], ["Ga", 0.8333, 0.6667, 0.3793], ["Ga", 0.8333, 0.1667, 0.3793], ["N", 0.1667, 0.6667, 0.3655], ["N", 0.3333, 1.0, 0.3655], ["N", 0.1667, 0.1667, 0.3655], ["N", 0.3333, 0.5, 0.3655], ["N", 0.5, 0.8333, 0.3655], ["N", 0.5, 0.3333, 0.3655], ["N", 0.6667, 0.6667, 0.3655], ["N", 0.8333, 1.0, 0.3655], ["N", 0.6667, 0.1667, 0.3655], ["N", 0.8333, 0.5, 0.3655], ["N", 0.0, 0.8333, 0.3655], ["N", 1.0, 0.3333, 0.3655], ["H", 0.3333, 1.0, 0.3436], ["H", 0.1667, 0.1667, 0.3436], ["H", 0.3333, 0.5, 0.3436], ["H", 0.5, 0.8333, 0.3436], ["H", 0.6667, 0.6667, 0.3436], ["H", 0.6667, 0.1667, 0.3436], ["H", 0.8333, 0.5, 0.3436], ["H", 0.0, 0.8333, 0.3436], ["H", 1.0, 0.3333, 0.3436], ["Ga", 0.9989, 0.497, 0.0013], ["Ga", 0.1694, 0.8342, 0.9998], ["Ga", 0.0079, 0.0038, 0.0007], ["Ga", 0.1755, 0.3393, 0.0022], ["Ga", 0.3363, 0.6749, 0.0004], ["Ga", 0.3408, 0.1766, 0.9991], ["Ga", 0.5018, 0.5057, 0.9983], ["Ga", 0.6718, 0.8379, 0.0026], ["Ga", 0.504, 0.0084, 0.9993], ["Ga", 0.671, 0.3367, 0.0008], ["Ga", 0.8414, 0.6696, 0.9991], ["Ga", 0.8413, 0.1703, 0.0013], ["N", 0.1657, 0.6663, 0.0137], ["N", 0.3352, 0.0052, 0.0128], ["N", 0.1738, 0.1706, 0.0138], ["N", 0.3394, 0.5094, 0.0142], ["N", 0.5045, 0.8422, 0.0141], ["N", 0.5058, 0.3413, 0.0137], ["N", 0.672, 0.6676, 0.0126], ["N", 0.8402, 0.0037, 0.015], ["N", 0.6722, 0.1695, 0.0132], ["N", 0.8351, 0.5019, 0.0144], ["N", 0.0048, 0.8353, 0.0137], ["N", 0.0065, 0.3351, 0.0151], ["Ga", 0.1665, 0.6665, 0.0557], ["Ga", 0.3335, 0.0009, 0.0553], ["Ga", 0.1678, 0.1668, 0.0559], ["Ga", 0.3348, 0.5018, 0.0559], ["Ga", 0.5003, 0.8348, 0.0559], ["Ga", 0.5007, 0.3347, 0.0555], ["Ga", 0.6673, 0.6657, 0.0553], ["Ga", 0.8345, 0.0006, 0.0563], ["Ga", 0.6672, 0.1666, 0.0557], ["Ga", 0.8334, 0.5003, 0.056], ["Ga", 0.0004, 0.8331, 0.0556], ["Ga", 0.0008, 0.3335, 0.0564], ["N", 0.0, 0.5, 0.0695], ["N", 0.1667, 0.8333, 0.0695], ["N", 0.0, 0.0, 0.0695], ["N", 0.1667, 0.3333, 0.0695], ["N", 0.3333, 0.6667, 0.0695], ["N", 0.3333, 0.1667, 0.0695], ["N", 0.5, 0.5, 0.0695], ["N", 0.6667, 0.8333, 0.0695], ["N", 0.5, 0.0, 0.0695], ["N", 0.6667, 0.3333, 0.0695], ["N", 0.8333, 0.6667, 0.0695], ["N", 0.8333, 0.1667, 0.0695], ["Ga", 0.0, 0.5, 0.1115], ["Ga", 0.1667, 0.8333, 0.1115], ["Ga", 0.0, 0.0, 0.1115], ["Ga", 0.1667, 0.3333, 0.1115], ["Ga", 0.3333, 0.6667, 0.1115], ["Ga", 0.3333, 0.1667, 0.1115], ["Ga", 0.5, 0.5, 0.1115], ["Ga", 0.6667, 0.8333, 0.1115], ["Ga", 0.5, 0.0, 0.1115], ["Ga", 0.6667, 0.3333, 0.1115], ["Ga", 0.8333, 0.6667, 0.1115], ["Ga", 0.8333, 0.1667, 0.1115], ["N", 0.1667, 0.6667, 0.1252], ["N", 0.3333, 1.0, 0.1252], ["N", 0.1667, 0.1667, 0.1252], ["N", 0.3333, 0.5, 0.1252], ["N", 0.5, 0.8333, 0.1252], ["N", 0.5, 0.3333, 0.1252], ["N", 0.6667, 0.6667, 0.1252], ["N", 0.8333, 1.0, 0.1252], ["N", 0.6667, 0.1667, 0.1252], ["N", 0.8333, 0.5, 0.1252], ["N", 0.0, 0.8333, 0.1252], ["N", 1.0, 0.3333, 0.1252], ["Ga", 0.1667, 0.6667, 0.1673], ["Ga", 0.3333, 1.0, 0.1673], ["Ga", 0.1667, 0.1667, 0.1673], ["Ga", 0.3333, 0.5, 0.1673], ["Ga", 0.5, 0.8333, 0.1673], ["Ga", 0.5, 0.3333, 0.1673], ["Ga", 0.6667, 0.6667, 0.1673], ["Ga", 0.8333, 1.0, 0.1673], ["Ga", 0.6667, 0.1667, 0.1673], ["Ga", 0.8333, 0.5, 0.1673], ["Ga", 0.0, 0.8333, 0.1673], ["Ga", 1.0, 0.3333, 0.1673], ["N", 0.0, 0.5, 0.181], ["N", 0.1667, 0.8333, 0.181], ["N", 0.0, 0.0, 0.181], ["N", 0.1667, 0.3333, 0.181], ["N", 0.3333, 0.6667, 0.181], ["N", 0.3333, 0.1667, 0.181], ["N", 0.5, 0.5, 0.181], ["N", 0.6667, 0.8333, 0.181], ["N", 0.5, 0.0, 0.181], ["N", 0.6667, 0.3333, 0.181], ["N", 0.8333, 0.6667, 0.181], ["N", 0.8333, 0.1667, 0.181], ["Ga", 0.0, 0.5, 0.223], ["Ga", 0.1667, 0.8333, 0.223], ["Ga", 0.0, 0.0, 0.223], ["Ga", 0.1667, 0.3333, 0.223], ["Ga", 0.3333, 0.6667, 0.223], ["Ga", 0.3333, 0.1667, 0.223], ["Ga", 0.5, 0.5, 0.223], ["Ga", 0.6667, 0.8333, 0.223], ["Ga", 0.5, 0.0, 0.223], ["Ga", 0.6667, 0.3333, 0.223], ["Ga", 0.8333, 0.6667, 0.223], ["Ga", 0.8333, 0.1667, 0.223], ["N", 0.1667, 0.6667, 0.2367], ["N", 0.3333, 1.0, 0.2367], ["N", 0.1667, 0.1667, 0.2367], ["N", 0.3333, 0.5, 0.2367], ["N", 0.5, 0.8333, 0.2367], ["N", 0.5, 0.3333, 0.2367], ["N", 0.6667, 0.6667, 0.2367], ["N", 0.8333, 1.0, 0.2367], ["N", 0.6667, 0.1667, 0.2367], ["N", 0.8333, 0.5, 0.2367], ["N", 0.0, 0.8333, 0.2367], ["N", 1.0, 0.3333, 0.2367], ["H", 0.3333, 1.0, 0.2586], ["H", 0.1667, 0.1667, 0.2586], ["H", 0.3333, 0.5, 0.2586], ["H", 0.5, 0.8333, 0.2586], ["H", 0.6667, 0.6667, 0.2586], ["H", 0.6667, 0.1667, 0.2586], ["H", 0.8333, 0.5, 0.2586], ["H", 0.0, 0.8333, 0.2586], ["H", 1.0, 0.3333, 0.2586], ["O", 0.6494, 0.5232, 0.6919], ["Al", 0.3089, 0.3821, 0.7538], ["Al", 0.2066, 0.9064, 0.8866], ["Al", 0.4576, 0.2699, 0.7894], ["O", 0.3464, 0.1214, 0.8106], ["O", 0.072, 0.8742, 0.9117], ["O", 0.8555, 0.9858, 0.9134], ["O", 0.6182, 0.376, 0.806], ["Al", 0.7644, 0.168, 0.8681], ["Al", 0.3642, 0.5458, 0.6628], ["O", 0.6428, 0.3563, 0.6423], ["O", 0.1798, 0.3438, 0.9623], ["O", 0.4961, 0.6852, 0.6826], ["O", 0.9476, 0.8623, 0.7024], ["Zn", 0.984, 0.7473, 0.8355], ["Al", 0.2485, 0.2379, 0.6627], ["O", 0.9867, 0.582, 0.9184], ["O", 0.6589, 0.8727, 0.6381], ["O", 0.4396, 0.4403, 0.9035], ["Zn", 0.9708, 0.813, 0.6614], ["O", 0.8782, 0.0604, 0.734], ["O", 0.3329, 0.8914, 0.9079], ["O", 0.111, 0.1506, 0.6869], ["O", 0.4638, 0.5007, 0.7336], ["Zn", 0.4242, 0.0024, 0.8194], ["O", 0.0854, 0.7882, 0.7944], ["Al", 0.3291, 0.3543, 0.9408], ["O", 0.9543, 0.4352, 0.9636], ["O", 0.6538, 0.7088, 0.8898], ["Al", 0.994, 0.4528, 0.8959], ["O", 0.3976, 0.7245, 0.7342], ["O", 0.6485, 0.4681, 0.8656], ["Al", 0.1197, 0.633, 0.6702], ["O", 0.5024, 0.2273, 0.905], ["Al", 0.389, 0.8712, 0.7156], ["O", 0.3629, 0.3674, 0.7893], ["Al", 0.3541, 0.2517, 0.8879], ["O", 0.6493, 0.9865, 0.8752], ["O", 0.0627, 0.5161, 0.8618], ["O", 0.8819, 0.6491, 0.9606], ["O", 0.9912, 0.9887, 0.9616], ["Zn", 0.5106, 0.7005, 0.9452], ["O", 0.966, 0.5451, 0.6979], ["O", 0.3789, 0.2309, 0.9599], ["O", 0.3408, 0.6802, 0.8761], ["O", 0.684, 0.2386, 0.6965], ["Al", 0.8518, 0.9979, 0.7705], ["Al", 0.2074, 0.7357, 0.785], ["O", 0.3208, 0.2941, 0.8513], ["O", 0.96, 0.9686, 0.6402], ["O", 0.6728, 0.3284, 0.9606], ["Al", 0.2231, 0.6965, 0.8519], ["O", 0.3208, 0.1641, 0.6416], ["O", 0.148, 0.3633, 0.8217], ["O", 0.9076, 0.8766, 0.7638], ["O", 0.2322, 0.7467, 0.6987], ["Al", 0.8251, 0.0033, 0.6489], ["Zn", 0.5361, 0.1771, 0.6657], ["Al", 0.5112, 0.2051, 0.9432], ["O", 0.9518, 0.1626, 0.7874], ["O", 0.8753, 0.1758, 0.6376], ["O", 0.496, 0.9942, 0.6441], ["O", 0.3572, 0.6846, 0.641], ["Al", 0.9209, 0.7468, 0.7821], ["Al", 0.4853, 0.4067, 0.7039], ["O", 0.4692, 0.5149, 0.9589], ["Al", 0.5722, 0.9638, 0.7795], ["Al", 0.2355, 0.1178, 0.8379], ["Al", 0.6535, 0.5165, 0.6549], ["Al", 0.3271, 0.411, 0.8241], ["Al", 0.8581, 0.3539, 0.7023], ["O", 0.8084, 0.6577, 0.6415], ["O", 0.3548, 0.9951, 0.7292], ["O", 0.9641, 0.2914, 0.6898], ["Al", 0.2238, 0.6015, 0.7227], ["O", 0.8768, 0.1626, 0.9617], ["O", 0.873, 0.3829, 0.741], ["O", 0.8664, 0.6475, 0.7484], ["O", 0.4757, 0.5628, 0.8344], ["O", 0.0262, 0.4865, 0.6426], ["O", 0.372, 0.8884, 0.8523], ["Al", 0.6988, 0.9716, 0.716], ["O", 0.3599, 0.7259, 0.9621], ["O", 0.9085, 0.2085, 0.8478], ["O", 0.4271, 0.2281, 0.6971], ["O", 0.6181, 0.023, 0.7437], ["O", 0.2668, 0.0712, 0.8723], ["O", 0.5344, 0.8351, 0.9161], ["Al", 0.0203, 0.3282, 0.9483], ["Al", 0.8298, 0.4783, 0.9431], ["Al", 0.6679, 0.339, 0.8846], ["O", 0.2043, 0.5236, 0.6851], ["O", 0.7158, 0.4759, 0.916], ["O", 0.3867, 0.8653, 0.7866], ["Al", 0.5079, 0.8407, 0.6596], ["O", 0.1925, 0.4391, 0.7419], ["O", 0.1813, 0.6246, 0.8157], ["Al", 0.0085, 0.1779, 0.8235], ["O", 0.3427, 0.3951, 0.6832], ["Zn", 0.4431, 0.5888, 0.8737], ["O", 0.8065, 0.9978, 0.6852], ["O", 0.6919, 0.9133, 0.7872], ["Al", 0.9602, 0.5692, 0.7359], ["O", 0.5413, 0.9268, 0.6943], ["O", 0.8902, 0.3835, 0.807], ["O", 0.2376, 0.2149, 0.7391], ["O", 0.1816, 0.8231, 0.9596], ["O", 0.6624, 0.2355, 0.8523], ["O", 0.4997, 0.518, 0.6401], ["O", 0.4861, 0.2443, 0.7538], ["Al", 0.0166, 0.3285, 0.654], ["Zn", 0.0653, 0.0414, 0.9201], ["Al", 0.5129, 0.6717, 0.7196], ["O", 0.1144, 0.7718, 0.8618], ["Al", 0.352, 0.8638, 0.9445], ["O", 0.6109, 0.1193, 0.7992], ["Al", 0.3416, 0.1434, 0.7294], ["O", 0.8241, 0.6843, 0.8139], ["O", 0.1282, 0.6395, 0.7517], ["O", 0.1744, 0.3336, 0.641], ["Al", 0.7055, 0.2851, 0.8156], ["Al", 0.0308, 0.7413, 0.9366], ["O", 0.6873, 0.8514, 0.9635], ["O", 0.4772, 0.0347, 0.9586], ["Zn", 0.9221, 0.2998, 0.7704], ["O", 0.0646, 0.3679, 0.9136], ["Al", 0.0467, 0.4468, 0.8274], ["Al", 0.8411, 0.9934, 0.9505], ["Zn", 0.6412, 0.5424, 0.8277], ["Al", 0.9599, 0.0299, 0.7035], ["Zn", 0.5907, 0.1756, 0.7325], ["Al", 0.6288, 0.5437, 0.8972], ["O", 0.8106, 0.3103, 0.895], ["O", 0.1122, 0.7671, 0.6462], ["O", 0.6844, 0.7963, 0.7275], ["O", 0.0643, 0.0602, 0.8298], ["Al", 0.8332, 0.7749, 0.7308], ["Zn", 0.1445, 0.3247, 0.7072], ["Al", 0.6935, 0.8806, 0.8975], ["Al", 0.453, 0.8663, 0.8842], ["O", 0.2285, 0.2159, 0.9152]]}, "structure_after_r2scan": {"lattice_angstrom": [[9.567, 5.524, 0.0], [-9.567, 5.524, 0.0], [0.0, 0.0, 46.585]], "sites_fractional": [["Ga", 0.9975, 0.4997, 0.6031], ["Ga", 0.1577, 0.8222, 0.6073], ["Ga", 0.996, 0.994, 0.6016], ["Ga", 0.1675, 0.3345, 0.6008], ["Ga", 0.3314, 0.666, 0.601], ["Ga", 0.3277, 0.1622, 0.6037], ["Ga", 0.4944, 0.4972, 0.6008], ["Ga", 0.6587, 0.8297, 0.5995], ["Ga", 0.4941, 0.9949, 0.6039], ["Ga", 0.6602, 0.3325, 0.603], ["Ga", 0.8274, 0.6637, 0.6028], ["Ga", 0.8336, 0.1679, 0.5987], ["N", 0.1631, 0.6646, 0.5893], ["N", 0.3245, 0.9919, 0.5907], ["N", 0.1617, 0.1636, 0.589], ["N", 0.3313, 0.5002, 0.5872], ["N", 0.4947, 0.833, 0.5871], ["N", 0.4932, 0.3286, 0.5881], ["N", 0.6632, 0.665, 0.5878], ["N", 0.83, 0.9972, 0.5873], ["N", 0.6621, 0.1653, 0.5896], ["N", 0.8302, 0.4974, 0.5893], ["N", 0.9979, 0.8277, 0.5895], ["N", 0.0004, 0.3363, 0.5875], ["Ga", 0.166, 0.6672, 0.5473], ["Ga", 0.3313, 0.998, 0.5481], ["Ga", 0.1665, 0.1663, 0.5469], ["Ga", 0.3335, 0.5005, 0.546], ["Ga", 0.4991, 0.8338, 0.546], ["Ga", 0.4988, 0.3322, 0.5467], ["Ga", 0.6667, 0.6664, 0.5463], ["Ga", 0.8334, 0.9994, 0.5459], ["Ga", 0.6648, 0.1663, 0.547], ["Ga", 0.8331, 0.4995, 0.5472], ["Ga", 0.0006, 0.8321, 0.5474], ["Ga", 0.0009, 0.3349, 0.5461], ["N", 0.0, 0.5, 0.5328], ["N", 0.1667, 0.8333, 0.5328], ["N", 0.0, 0.0, 0.5328], ["N", 0.1667, 0.3333, 0.5328], ["N", 0.3333, 0.6667, 0.5328], ["N", 0.3333, 0.1667, 0.5328], ["N", 0.5, 0.5, 0.5328], ["N", 0.6667, 0.8333, 0.5328], ["N", 0.5, 0.0, 0.5328], ["N", 0.6667, 0.3333, 0.5328], ["N", 0.8333, 0.6667, 0.5328], ["N", 0.8333, 0.1667, 0.5328], ["Ga", 0.0, 0.5, 0.4908], ["Ga", 0.1667, 0.8333, 0.4908], ["Ga", 0.0, 0.0, 0.4908], ["Ga", 0.1667, 0.3333, 0.4908], ["Ga", 0.3333, 0.6667, 0.4908], ["Ga", 0.3333, 0.1667, 0.4908], ["Ga", 0.5, 0.5, 0.4908], ["Ga", 0.6667, 0.8333, 0.4908], ["Ga", 0.5, 0.0, 0.4908], ["Ga", 0.6667, 0.3333, 0.4908], ["Ga", 0.8333, 0.6667, 0.4908], ["Ga", 0.8333, 0.1667, 0.4908], ["N", 0.1667, 0.6667, 0.477], ["N", 0.3333, 1.0, 0.477], ["N", 0.1667, 0.1667, 0.477], ["N", 0.3333, 0.5, 0.477], ["N", 0.5, 0.8333, 0.477], ["N", 0.5, 0.3333, 0.477], ["N", 0.6667, 0.6667, 0.477], ["N", 0.8333, 1.0, 0.477], ["N", 0.6667, 0.1667, 0.477], ["N", 0.8333, 0.5, 0.477], ["N", 0.0, 0.8333, 0.477], ["N", 1.0, 0.3333, 0.477], ["Ga", 0.1667, 0.6667, 0.435], ["Ga", 0.3333, 1.0, 0.435], ["Ga", 0.1667, 0.1667, 0.435], ["Ga", 0.3333, 0.5, 0.435], ["Ga", 0.5, 0.8333, 0.435], ["Ga", 0.5, 0.3333, 0.435], ["Ga", 0.6667, 0.6667, 0.435], ["Ga", 0.8333, 1.0, 0.435], ["Ga", 0.6667, 0.1667, 0.435], ["Ga", 0.8333, 0.5, 0.435], ["Ga", 0.0, 0.8333, 0.435], ["Ga", 1.0, 0.3333, 0.435], ["N", 0.0, 0.5, 0.4213], ["N", 0.1667, 0.8333, 0.4213], ["N", 0.0, 0.0, 0.4213], ["N", 0.1667, 0.3333, 0.4213], ["N", 0.3333, 0.6667, 0.4213], ["N", 0.3333, 0.1667, 0.4213], ["N", 0.5, 0.5, 0.4213], ["N", 0.6667, 0.8333, 0.4213], ["N", 0.5, 0.0, 0.4213], ["N", 0.6667, 0.3333, 0.4213], ["N", 0.8333, 0.6667, 0.4213], ["N", 0.8333, 0.1667, 0.4213], ["Ga", 0.0, 0.5, 0.3793], ["Ga", 0.1667, 0.8333, 0.3793], ["Ga", 0.0, 0.0, 0.3793], ["Ga", 0.1667, 0.3333, 0.3793], ["Ga", 0.3333, 0.6667, 0.3793], ["Ga", 0.3333, 0.1667, 0.3793], ["Ga", 0.5, 0.5, 0.3793], ["Ga", 0.6667, 0.8333, 0.3793], ["Ga", 0.5, 0.0, 0.3793], ["Ga", 0.6667, 0.3333, 0.3793], ["Ga", 0.8333, 0.6667, 0.3793], ["Ga", 0.8333, 0.1667, 0.3793], ["N", 0.1667, 0.6667, 0.3655], ["N", 0.3333, 1.0, 0.3655], ["N", 0.1667, 0.1667, 0.3655], ["N", 0.3333, 0.5, 0.3655], ["N", 0.5, 0.8333, 0.3655], ["N", 0.5, 0.3333, 0.3655], ["N", 0.6667, 0.6667, 0.3655], ["N", 0.8333, 1.0, 0.3655], ["N", 0.6667, 0.1667, 0.3655], ["N", 0.8333, 0.5, 0.3655], ["N", 0.0, 0.8333, 0.3655], ["N", 1.0, 0.3333, 0.3655], ["H", 0.3333, 1.0, 0.3436], ["H", 0.1667, 0.1667, 0.3436], ["H", 0.3333, 0.5, 0.3436], ["H", 0.5, 0.8333, 0.3436], ["H", 0.6667, 0.6667, 0.3436], ["H", 0.6667, 0.1667, 0.3436], ["H", 0.8333, 0.5, 0.3436], ["H", 0.0, 0.8333, 0.3436], ["H", 1.0, 0.3333, 0.3436], ["Ga", 0.9984, 0.4962, 0.0012], ["Ga", 0.1714, 0.8336, 0.9985], ["Ga", 0.0071, 0.0024, 0.0007], ["Ga", 0.1747, 0.3382, 0.002], ["Ga", 0.3349, 0.6723, 0.0002], ["Ga", 0.34, 0.1746, 0.9991], ["Ga", 0.5012, 0.5035, 0.9983], ["Ga", 0.6699, 0.8361, 0.0024], ["Ga", 0.5033, 0.0067, 0.9987], ["Ga", 0.6704, 0.3355, 0.0006], ["Ga", 0.8422, 0.6689, 0.9991], ["Ga", 0.8404, 0.1698, 0.0014], ["N", 0.1653, 0.6656, 0.0136], ["N", 0.3355, 0.0042, 0.0126], ["N", 0.1733, 0.1695, 0.0138], ["N", 0.339, 0.5078, 0.0142], ["N", 0.5034, 0.8408, 0.014], ["N", 0.5052, 0.3396, 0.0137], ["N", 0.672, 0.6668, 0.0125], ["N", 0.8391, 0.0025, 0.0148], ["N", 0.6711, 0.1681, 0.0132], ["N", 0.8345, 0.5006, 0.0145], ["N", 0.0064, 0.8349, 0.0133], ["N", 0.006, 0.3342, 0.0151], ["Ga", 0.1664, 0.6666, 0.0555], ["Ga", 0.3333, 0.0005, 0.055], ["Ga", 0.1677, 0.1668, 0.0558], ["Ga", 0.3346, 0.5016, 0.0558], ["Ga", 0.5001, 0.8348, 0.0557], ["Ga", 0.5006, 0.3346, 0.0555], ["Ga", 0.6673, 0.6655, 0.0551], ["Ga", 0.8344, 0.0005, 0.0562], ["Ga", 0.6667, 0.1663, 0.0556], ["Ga", 0.8332, 0.5001, 0.0559], ["Ga", 0.001, 0.8331, 0.0554], ["Ga", 0.0009, 0.3336, 0.0564], ["N", 0.0, 0.5, 0.0695], ["N", 0.1667, 0.8333, 0.0695], ["N", 0.0, 0.0, 0.0695], ["N", 0.1667, 0.3333, 0.0695], ["N", 0.3333, 0.6667, 0.0695], ["N", 0.3333, 0.1667, 0.0695], ["N", 0.5, 0.5, 0.0695], ["N", 0.6667, 0.8333, 0.0695], ["N", 0.5, 0.0, 0.0695], ["N", 0.6667, 0.3333, 0.0695], ["N", 0.8333, 0.6667, 0.0695], ["N", 0.8333, 0.1667, 0.0695], ["Ga", 0.0, 0.5, 0.1115], ["Ga", 0.1667, 0.8333, 0.1115], ["Ga", 0.0, 0.0, 0.1115], ["Ga", 0.1667, 0.3333, 0.1115], ["Ga", 0.3333, 0.6667, 0.1115], ["Ga", 0.3333, 0.1667, 0.1115], ["Ga", 0.5, 0.5, 0.1115], ["Ga", 0.6667, 0.8333, 0.1115], ["Ga", 0.5, 0.0, 0.1115], ["Ga", 0.6667, 0.3333, 0.1115], ["Ga", 0.8333, 0.6667, 0.1115], ["Ga", 0.8333, 0.1667, 0.1115], ["N", 0.1667, 0.6667, 0.1252], ["N", 0.3333, 1.0, 0.1252], ["N", 0.1667, 0.1667, 0.1252], ["N", 0.3333, 0.5, 0.1252], ["N", 0.5, 0.8333, 0.1252], ["N", 0.5, 0.3333, 0.1252], ["N", 0.6667, 0.6667, 0.1252], ["N", 0.8333, 1.0, 0.1252], ["N", 0.6667, 0.1667, 0.1252], ["N", 0.8333, 0.5, 0.1252], ["N", 0.0, 0.8333, 0.1252], ["N", 1.0, 0.3333, 0.1252], ["Ga", 0.1667, 0.6667, 0.1673], ["Ga", 0.3333, 1.0, 0.1673], ["Ga", 0.1667, 0.1667, 0.1673], ["Ga", 0.3333, 0.5, 0.1673], ["Ga", 0.5, 0.8333, 0.1673], ["Ga", 0.5, 0.3333, 0.1673], ["Ga", 0.6667, 0.6667, 0.1673], ["Ga", 0.8333, 1.0, 0.1673], ["Ga", 0.6667, 0.1667, 0.1673], ["Ga", 0.8333, 0.5, 0.1673], ["Ga", 0.0, 0.8333, 0.1673], ["Ga", 1.0, 0.3333, 0.1673], ["N", 0.0, 0.5, 0.181], ["N", 0.1667, 0.8333, 0.181], ["N", 0.0, 0.0, 0.181], ["N", 0.1667, 0.3333, 0.181], ["N", 0.3333, 0.6667, 0.181], ["N", 0.3333, 0.1667, 0.181], ["N", 0.5, 0.5, 0.181], ["N", 0.6667, 0.8333, 0.181], ["N", 0.5, 0.0, 0.181], ["N", 0.6667, 0.3333, 0.181], ["N", 0.8333, 0.6667, 0.181], ["N", 0.8333, 0.1667, 0.181], ["Ga", 0.0, 0.5, 0.223], ["Ga", 0.1667, 0.8333, 0.223], ["Ga", 0.0, 0.0, 0.223], ["Ga", 0.1667, 0.3333, 0.223], ["Ga", 0.3333, 0.6667, 0.223], ["Ga", 0.3333, 0.1667, 0.223], ["Ga", 0.5, 0.5, 0.223], ["Ga", 0.6667, 0.8333, 0.223], ["Ga", 0.5, 0.0, 0.223], ["Ga", 0.6667, 0.3333, 0.223], ["Ga", 0.8333, 0.6667, 0.223], ["Ga", 0.8333, 0.1667, 0.223], ["N", 0.1667, 0.6667, 0.2367], ["N", 0.3333, 1.0, 0.2367], ["N", 0.1667, 0.1667, 0.2367], ["N", 0.3333, 0.5, 0.2367], ["N", 0.5, 0.8333, 0.2367], ["N", 0.5, 0.3333, 0.2367], ["N", 0.6667, 0.6667, 0.2367], ["N", 0.8333, 1.0, 0.2367], ["N", 0.6667, 0.1667, 0.2367], ["N", 0.8333, 0.5, 0.2367], ["N", 0.0, 0.8333, 0.2367], ["N", 1.0, 0.3333, 0.2367], ["H", 0.3333, 1.0, 0.2586], ["H", 0.1667, 0.1667, 0.2586], ["H", 0.3333, 0.5, 0.2586], ["H", 0.5, 0.8333, 0.2586], ["H", 0.6667, 0.6667, 0.2586], ["H", 0.6667, 0.1667, 0.2586], ["H", 0.8333, 0.5, 0.2586], ["H", 0.0, 0.8333, 0.2586], ["H", 1.0, 0.3333, 0.2586], ["O", 0.6373, 0.5017, 0.6927], ["Al", 0.2915, 0.369, 0.7549], ["Al", 0.1936, 0.903, 0.8871], ["Al", 0.4543, 0.2711, 0.7895], ["O", 0.3423, 0.1211, 0.8102], ["O", 0.0598, 0.8686, 0.912], ["O", 0.8447, 0.9859, 0.9139], ["O", 0.6147, 0.3743, 0.8062], ["Al", 0.7561, 0.1635, 0.8686], ["Al", 0.3433, 0.5214, 0.661], ["O", 0.6382, 0.3435, 0.6423], ["O", 0.1775, 0.3414, 0.9622], ["O", 0.4789, 0.6635, 0.6821], ["O", 0.9348, 0.8489, 0.7031], ["Zn", 0.9809, 0.7521, 0.8353], ["Al", 0.2704, 0.2033, 0.6725], ["O", 0.9843, 0.5796, 0.9182], ["O", 0.6557, 0.8647, 0.6385], ["O", 0.4302, 0.4338, 0.9042], ["Zn", 0.9583, 0.8024, 0.662], ["O", 0.867, 0.0475, 0.7346], ["O", 0.3237, 0.8917, 0.9069], ["O", 0.1047, 0.1364, 0.6881], ["O", 0.4471, 0.488, 0.7344], ["Zn", 0.4155, 0.9981, 0.8184], ["O", 0.0752, 0.7799, 0.7943], ["Al", 0.3253, 0.3484, 0.9409], ["O", 0.9535, 0.4348, 0.9635], ["O", 0.6318, 0.7044, 0.8957], ["Al", 0.9895, 0.4498, 0.8957], ["O", 0.383, 0.711, 0.7339], ["O", 0.6405, 0.4694, 0.8667], ["Al", 0.1062, 0.6262, 0.6708], ["O", 0.4993, 0.226, 0.905], ["Al", 0.3788, 0.8603, 0.7159], ["O", 0.3571, 0.3657, 0.7899], ["Al", 0.348, 0.2464, 0.8881], ["O", 0.636, 0.9825, 0.8763], ["O", 0.0548, 0.5119, 0.8614], ["O", 0.884, 0.6485, 0.9609], ["O", 0.9869, 0.9882, 0.9616], ["Zn", 0.5072, 0.6926, 0.9449], ["O", 0.9547, 0.5342, 0.6991], ["O", 0.3766, 0.2261, 0.9599], ["O", 0.331, 0.6775, 0.8771], ["O", 0.672, 0.228, 0.697], ["Al", 0.8429, 0.9888, 0.7713], ["Al", 0.1988, 0.7291, 0.7849], ["O", 0.316, 0.2907, 0.8515], ["O", 0.9512, 0.9574, 0.6403], ["O", 0.6711, 0.3267, 0.9605], ["Al", 0.2157, 0.6931, 0.8517], ["O", 0.315, 0.148, 0.6424], ["O", 0.1393, 0.3565, 0.8223], ["O", 0.8943, 0.8644, 0.7641], ["O", 0.2204, 0.7386, 0.699], ["Al", 0.8214, 0.9983, 0.6495], ["Zn", 0.5516, 0.1601, 0.6634], ["Al", 0.5092, 0.2009, 0.9432], ["O", 0.9462, 0.1528, 0.788], ["O", 0.8779, 0.1722, 0.6376], ["O", 0.4939, 0.9824, 0.6435], ["O", 0.3523, 0.6752, 0.6404], ["Al", 0.9088, 0.7361, 0.7827], ["Al", 0.4741, 0.3953, 0.7059], ["O", 0.4678, 0.5088, 0.959], ["Al", 0.5638, 0.956, 0.7797], ["Al", 0.2317, 0.1151, 0.8378], ["Al", 0.6437, 0.5014, 0.6556], ["Al", 0.3197, 0.4079, 0.8248], ["Al", 0.8477, 0.3425, 0.7026], ["O", 0.798, 0.6449, 0.642], ["O", 0.3461, 0.9837, 0.7306], ["O", 0.9529, 0.2809, 0.6894], ["Al", 0.2083, 0.5895, 0.7227], ["O", 0.8743, 0.1631, 0.9618], ["O", 0.8588, 0.368, 0.7414], ["O", 0.8507, 0.6334, 0.7494], ["O", 0.4662, 0.5605, 0.8356], ["O", 0.0093, 0.4827, 0.6432], ["O", 0.3663, 0.88, 0.8502], ["Al", 0.6886, 0.9581, 0.7162], ["O", 0.3564, 0.7159, 0.962], ["O", 0.8967, 0.1927, 0.8487], ["O", 0.3976, 0.2096, 0.6987], ["O", 0.6083, 0.0109, 0.7435], ["O", 0.2617, 0.0673, 0.8722], ["O", 0.5152, 0.8415, 0.9187], ["Al", 0.0188, 0.3277, 0.9481], ["Al", 0.8285, 0.4777, 0.9432], ["Al", 0.6647, 0.3404, 0.8848], ["O", 0.1901, 0.5132, 0.6856], ["O", 0.7135, 0.4767, 0.9164], ["O", 0.378, 0.8583, 0.786], ["Al", 0.5003, 0.8215, 0.6599], ["O", 0.1743, 0.4232, 0.7419], ["O", 0.1751, 0.6196, 0.8155], ["Al", 0.0006, 0.1697, 0.8244], ["O", 0.3323, 0.3803, 0.6838], ["Zn", 0.4283, 0.5805, 0.875], ["O", 0.7997, 0.9891, 0.6856], ["O", 0.6826, 0.9051, 0.7876], ["Al", 0.9448, 0.5551, 0.7371], ["O", 0.5305, 0.9109, 0.6942], ["O", 0.8852, 0.3753, 0.8066], ["O", 0.2243, 0.198, 0.7427], ["O", 0.1875, 0.8211, 0.9587], ["O", 0.66, 0.2368, 0.8524], ["O", 0.4924, 0.5029, 0.6401], ["O", 0.4829, 0.2428, 0.7537], ["Al", 0.015, 0.3314, 0.6542], ["Zn", 0.0579, 0.0378, 0.9206], ["Al", 0.4971, 0.6577, 0.7192], ["O", 0.1088, 0.7705, 0.8617], ["Al", 0.3658, 0.8591, 0.942], ["O", 0.6036, 0.115, 0.7986], ["Al", 0.3295, 0.129, 0.733], ["O", 0.8161, 0.6815, 0.815], ["O", 0.1146, 0.6272, 0.7522], ["O", 0.1801, 0.3649, 0.6404], ["Al", 0.7003, 0.2804, 0.8153], ["Al", 0.0332, 0.7389, 0.9369], ["O", 0.6827, 0.8493, 0.9631], ["O", 0.4793, 0.0321, 0.9581], ["Zn", 0.9222, 0.2927, 0.7702], ["O", 0.0624, 0.3673, 0.9134], ["Al", 0.0417, 0.4445, 0.8269], ["Al", 0.8373, 0.9934, 0.951], ["Zn", 0.6328, 0.5388, 0.8285], ["Al", 0.951, 0.0183, 0.7045], ["Zn", 0.5869, 0.1682, 0.7344], ["Al", 0.6198, 0.5411, 0.899], ["O", 0.8055, 0.3079, 0.8953], ["O", 0.104, 0.7621, 0.6465], ["O", 0.6701, 0.781, 0.7269], ["O", 0.0595, 0.0535, 0.8302], ["Al", 0.8196, 0.7618, 0.7316], ["Zn", 0.1351, 0.3167, 0.7057], ["Al", 0.677, 0.8812, 0.9004], ["Al", 0.4416, 0.8659, 0.8831], ["O", 0.2223, 0.2096, 0.9155]]}, "definitions": "The barrier for holes is the channel's valence edge less the insulator's, and that for electrons is the insulator's conduction edge less the channel's. By our own rule, the glass's valence edge passes over one filled level for every 20 anions, which in oxides usually puts it 0.2 to 0.7 eV under the highest, and with nitrogen can put it further. Its conduction edge passes over up to as many empty levels that are spread over fewer than ten atoms.", "run_times": ["r²SCAN and HSE06 on the channel's crystal (4 atoms): 11 s on 16 vCPUs (Intel Xeon).", "melt, quench and vibrations of the glass with PET-MAD, 6 runs (132 atoms): 2,350 to 3,470 s each on 4 vCPUs (AMD EPYC).", "r²SCAN relaxation of the glass in the DFT code, 6 runs (132 atoms): 108 to 522 s each on 16 vCPUs (AMD EPYC, Intel Xeon).", "levels of the glass in the DFT code, once with HSE06 and twice with dielectric-dependent PBE0, 6 runs (132 atoms): 245 to 534 s each on 16 vCPUs (AMD EPYC, Intel Xeon).", "melt and quench of the insulator on the channel with PET-MAD, 10 runs (309 atoms): 706 to 2,311 s each on 16 vCPUs (AMD EPYC, Intel Xeon).", "r²SCAN relaxation of the stack in the DFT code, 10 runs (399 atoms): 346 to 827 s each on 16 vCPUs (AMD EPYC, Intel Xeon)."]}